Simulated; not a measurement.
{"formula": "Sr2Pd4AsP3", "space_group": "P-4m2", "property": "Bader charges", "method": {"name": "r²SCAN, with Bader's analysis of the density", "program": "our DFT code", "known_error": "In our tests on over 100 crystals, our DFT code's and VASP's mean charges of an element differed by 0.01 e in the median, and by about 0.3 e at most, in perchlorates, where our DFT code's match a calculation with all the electrons."}, "notes": ["Sites are numbered by element in the order of the structure's list, and are given only where an element's atoms differ by 0.05 e or more.", "A Bader charge is not an oxidation state: in a salt it's usually smaller, and in an alloy it also counts how the atoms share the space.", "Our own script averages the atoms' charges, and gives any maximum of the density on a bond between two like atoms of a non-metal or metalloid to those atoms.", "Electrons between the atoms, as in an electride, count as an atom's unless the density has a maximum there."], "values": {"mean_charges_e": {"Sr": 1.42, "Pd": -0.3, "As": -0.18, "P": -0.49}, "charges_of_unlike_sites_e": {"Pd1": -0.22, "Pd2": -0.22, "Pd3": -0.37, "P1": -0.42, "P2": -0.53}, "mean_basin_volumes_Å3": {"Sr": 17.4, "Pd": 18.7, "As": 18.8, "P": 19.1}}, "structure": {"cell": {"a": 4.348, "c": 9.824}, "sites": [["Sr", "2g", 0, 0.5, 0.2507], ["Pd", "1a", 0, 0, 0], ["Pd", "1b", 0.5, 0.5, 0], ["Pd", "2g", 0, 0.5, 0.6253], ["As", "1c", 0.5, 0.5, 0.5], ["P", "1d", 0, 0, 0.5], ["P", "2g", 0, 0.5, 0.8718]], "relaxed_in": "r²SCAN", "starting_structure": "a calculated one from the Alexandria database"}, "ground_state": {"method": "r²SCAN", "program": "our DFT code", "energy_above_hull_meV_per_atom": 60, "magnetic_order": "none"}, "run_times": {"this_property": ["Our DFT code, r²SCAN single point with Bader charges (10 atoms, 486 k-points): 31 s on 4 vCPUs (AMD EPYC)."]}}